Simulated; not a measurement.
{"formula": "IrSe2", "space_group": "Pnma", "property": "each d shell's own U and V, and the gap and moments with them", "method": {"name": "linear response for U and V, starting from the crystal as relaxed in r²SCAN", "program": "dft", "settings": {"element": "Ir"}, "run_in": "PBEsol+U+V", "as_run": ["The DFT code calculated U and V by linear response in PBEsol, without spin and with no atom moved, and repeated that until they were self-consistent."], "by_quantity": ["band gap: PBEsol with its own U and V"], "in_general": "U, the repulsion within a d shell, and V, that with the ligands' p shells, come from their occupations' response to shifted levels, self-consistently in PBEsol, on the ground state's structure and magnetic order. A U belongs to its functional and orbitals, here the 2+ ions'. Gaps missed measured ones by 0.7 eV on average. A 3d oxide's valence top can be falsely O p, as in LiCoO₂. The DFT code calculates the states, their responses and each U and V. Our own scripts take means, gaps and orbitals' shares from its outputs, and the middle of any V that it gives only as a range.", "caveats": ["U and V are calculated, but the orbitals on which they act were chosen here partly for giving gaps nearer to some measured ones, perhaps including this crystal's."]}, "notes": ["The DFT code calculated U and V by linear response in PBEsol, without spin and with no atom moved, and repeated that until they were self-consistent."], "values": {"mean_U_by_linear_response_in_eV": 5.13, "mean_V_to_the_ligands_by_linear_response_in_eV": 0.53, "band_gap_by_PBEsol+U+V_in_eV": 0.15, "largest_moment_of_an_atom_by_PBEsol+U+V_in_μB": 0, "d_share_of_the_valence-band_top_by_PBEsol+U+V_in_%": 15}, "structure": {"cell": {"a": 21.147, "b": 3.762, "c": 5.98}, "sites": [["Ir", "4c", 0.0764, 0.25, 0.0692], ["Ir", "4c", 0.3048, 0.25, 0.057], ["Se", "4c", 0.1223, 0.25, 0.4501], ["Se", "4c", 0.2617, 0.25, 0.6814], ["Se", "4c", 0.3614, 0.25, 0.4264], ["Se", "4c", 0.491, 0.25, 0.7236]], "relaxed_in": "r²SCAN", "starting_structure": "a measured one from the Crystallography Open Database"}, "notes_on_the_results": {"notes": ["U: Ir1 5.08 and Ir2 5.18 eV. V: Ir–Se 0.54 eV at 2.42 Å and 0.51 eV at 2.53 Å, with 0.48 to 0.60 eV at lengths between.", "Raising the d levels of one Ir atom drives electrons out of its shell at 0.398 per eV with the potential held, and at 0.138 once the other electrons have responded, on average over the Ir atoms. U is roughly the difference of those two rates' reciprocals.", "Occupations of the natural d orbitals, out of 1: Ir1, 7.83 electrons, 0.95, 0.92 × 2, 0.58, 0.54 of each spin; Ir2, 7.86 electrons, 0.95, 0.92 × 2, 0.57 × 2 of each spin.", "Band gap: U and V give 0.15 eV, the same U alone gives 0.11 eV, and plain PBEsol gives none.", "Within 0.3 eV of the k-mesh's band edges, the valence band is 79% Se p and 15% Ir d, and the conduction band 54% Se p and 33% Ir d. Here d is counted on the 2+ ions' orbitals."]}, "run_times": {"this_calculation": ["PBEsol+U+V self-consistent Hubbard parameters by DFPT with ground states and bands (24 atoms, 72 k-points, 4-point q-mesh): 34 min on 60 vCPUs (AMD EPYC)."]}}